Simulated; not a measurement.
{"formula": "Nb5Rh4Cu", "space_group": "P4/mmm", "property": "orbital make-up of the electronic states", "method": {"name": "r²SCAN, with Löwdin's projections of the states", "program": "our DFT code", "known_error": "In our tests on 61 crystals, our DFT code and VASP agreed within 0.05 eV on a centre and 1 point on a share nine times in ten, but another choice of orbitals often changes a share by 10 to 60% of itself, and typically moves a centre by 0.1 eV, or by 0.3 for an early metal's d and 0.7 for a metal's p."}, "notes": ["Our DFT code projects the states on free atoms' orbitals, made orthogonal by Löwdin's method, and our own script averages over energy, so counts and shares are approximate.", "A shell's centre is the mean energy of the middle 80% of its filled states, over all its element's atoms, and its marks are the means around their 10% and 90% points. Its count includes its share of the bonds, so a formally empty shell has one too.", "Energies are from the Fermi level, and states are counted down to −12 eV, or −17 for Nb 4d. A shell may have gaps between its marks, so its centre is a mean and needn't be a level. Weight in a distant band can pull a mark far out, and the centre too.", "Densities of states are of both spins, and are converged to about 5%, except beside narrow peaks and in dips. Those at the Fermi level are averaged over about 0.1 eV, so beside a steep edge they take in its tail.", "The rest of the states lies in shells that aren't named, such as most elements' outer s, or in no orbital, as between the atoms. Most metals' empty p shells aren't projected on, so their neighbours' counts and shares take in part of that weight."], "values": {"filled_shells": {"Nb 4d": {"electrons_per_atom": 4.2, "centre_eV": -2.38, "lower_mark_eV": -4.8, "upper_mark_eV": -0.4}, "Rh 4d": {"electrons_per_atom": 8.2, "centre_eV": -2.98, "lower_mark_eV": -4.7, "upper_mark_eV": -1.1}, "Cu 3d": {"electrons_per_atom": 9.6, "centre_eV": -3.4, "lower_mark_eV": -4.3, "upper_mark_eV": -2.3}}, "states_at_the_fermi_level_per_eV_per_atom": 0.85, "mean_states_per_eV_per_atom_in_ranges_from_the_fermi_level": {"−1.5 to 0 eV": 1.04, "−0.3 to 0 eV": 0.89, "0 to 0.3 eV": 0.79, "0 to 1.5 eV": 0.66}, "shares_at_the_fermi_level_percent": {"Nb 4d": 63, "Rh 4d": 21, "Cu 3d": 3, "the rest": 14}, "states_at_the_fermi_level_per_eV_per_atom_of_its_element": {"Nb 4d": 1.08, "Rh 4d": 0.44, "Cu 3d": 0.22}}, "structure": {"cell": {"a": 2.838, "c": 19.236}, "sites": [["Nb", "1a", 0, 0, 0], ["Nb", "2g", 0, 0, 0.201], ["Nb", "2g", 0, 0, 0.4011], ["Rh", "2h", 0.5, 0.5, 0.1], ["Rh", "2h", 0.5, 0.5, 0.3011], ["Cu", "1d", 0.5, 0.5, 0.5]], "relaxed_in": "r²SCAN", "starting_structure": "a calculated one from the Alexandria database"}, "ground_state": {"method": "r²SCAN", "program": "our DFT code", "energy_above_hull_meV_per_atom": 50, "magnetic_order": "none"}, "notes_on_the_results": {"notes": ["Within 1.5 eV of the Fermi level the density of states, per eV and atom and averaged over about 0.1 eV, is highest (1.34) at −0.85 eV. Within 1.5 eV of the Fermi level it is lowest (0.51) at +1.05 eV."]}, "run_times": {"this_property": ["Our DFT code, r²SCAN single point with density of states (10 atoms, 432 k-points, 2,116-point k-mesh for the density of states): 48 s on 16 vCPUs (Intel Xeon)."]}}